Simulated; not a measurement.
{"formula": "Zn4Te3Se", "space_group": "P-43m", "property": "point defect", "of": {"defect": "Se on Zn's site"}, "method": {"name": "HSE06 supercell at one k-point, with the atoms held where r²SCAN+rVV10 left them after a search in PBEsol, and corrected for its size", "program": "VASP 6.6.1, with our DFT code for the band gap and the permittivities, and pydefect 0.10.1 for the correction", "known_error": "This sort of defect wasn't checked systematically, but donors' levels deeper than 0.1 eV were 0.3 eV from measured ones on average, and anion vacancies' 0.5 eV."}, "notes": ["Charges from +4 to −2 were calculated, in a supercell of 48 atoms whose images lie 10.3 Å apart. There, at one mean-value k-point, away from Γ, VASP relaxed 27 defect structures with PBEsol, and then, with r²SCAN+rVV10, the best at each charge that the defect held. A relaxation stops, often at its first step in the second functional, once it is predicted to gain under 4 meV more in the first or 8 meV in the second, and that gain is counted. One that runs out of steps may have up to 50 meV left. The size correction (after Kumagai and Oba) uses a static permittivity of 10.2.", "Only the nearest neighbours are listed, so longer bonds may be left out.", "The remaining notes are on the crystal's structure and ground state.", "The gap in r²SCAN+rVV10 is typically 20 to 30% too narrow, by our tests.", "With spin–orbit coupling a gap in r²SCAN+rVV10 is usually too narrow, so it needn't be nearer the real one than the gap without."], "structure": {"cell": {"a": 5.974}, "sites": [["Zn", "4e", 0.2406, 0.2406, 0.2406], ["Te", "3c", 0, 0.5, 0.5], ["Se", "1a", 0, 0, 0]], "relaxed_in": "r²SCAN+rVV10", "starting_structure": "an ordered model of a disordered alloy, made by putting other elements into a structure from the Materials Project or the Crystallography Open Database and relaxing it with the learned potential PET-OMat"}, "values": {"host_band_gap_eV": 2.08, "stable_charges": [1, 0, -2], "transition_levels": [{"charges": "+1/0", "above_valence_band_eV": 0.22, "below_conduction_band_eV": 1.86}, {"charges": "0/-2", "above_valence_band_eV": 1.55, "below_conduction_band_eV": 0.53}]}, "ground_state": {"method": "r²SCAN+rVV10", "program": "our DFT code", "energy_above_hull_meV_per_atom": 18, "magnetic_order": "none"}, "notes_on_the_results": {"notes": ["VASP then ran HSE06 on five of the defect's structures and on the perfect cell, with the atoms held. Those are the states that were stable in r²SCAN or might become so, and the hybrid hasn't tested any other charge. The valence-band top is the perfect cell's highest level, moved by r²SCAN's step from its k-point to the true top, and the gap of 2.1 eV is HSE06's by our DFT code. These values leave out spin–orbit coupling, which narrows the ground state's gap by 0.24 eV.", "As the Fermi level rises through the gap, the defect's charge goes from +1 to 0, then −2. (+1/0) lies 0.22 eV above the valence-band top and 1.86 eV below the conduction-band bottom. (0/−2) lies 1.55 eV above the valence-band top and 0.53 eV below the conduction-band bottom. It takes more than one electron at once (negative U), and there the charge −1 lies 0.23 eV higher.", "Counting from the valence-band top, the study from r²SCAN+rVV10's energies, in the same gap, has (+2/+1) at 0.01 eV; (+1/0) at 0.25 eV; (0/−2) at 1.48 eV.", "At a charge of +1, with one unpaired electron and 81% of the atoms' spin on two Se and three Te, it has 3 Te at 2.70 to 2.74 Å and 1 Se at 3.25 Å, where Zn had 1 Se at 2.49 Å and 3 Te at 2.62 Å, and lies 0.6 Å off the site. At a charge of 0, it has 3 Te at 2.70 to 2.75 Å, where Zn had 1 Se at 2.49 Å and 3 Te at 2.62 Å, and lies 1.0 Å off the site. At a charge of −2, it has 2 Zn at 2.46 to 2.71 Å and 2 Te at 2.76 to 2.79 Å, where Zn had 1 Se at 2.49 Å and 3 Te at 2.62 Å, and lies 1.6 Å off the site, and one Te atom has moved 1.2 Å away from the defect's site."]}, "run_times": {"this_property": ["Our DFT code, r²SCAN single point, 2 runs (8 atoms): 5 s (54 k-points) and 8 s (256 k-points) on 4 vCPUs (AMD EPYC 9R45).", "Our DFT code, r²SCAN single point with band energies, 3 runs (8 atoms): from 6 s (5×5×5 k-mesh, bands at 4 k-points) to 14 s (54 k-points, bands at 19 k-points) on 4 vCPUs, summing to 33 s.", "Our DFT code, HSE06 single point with band energies (8 atoms, 54 k-points, bands at 1 k-point): 15 s on 16 vCPUs (AMD EPYC).", "Our DFT code, r²SCAN DFPT Γ-point phonons, permittivity and Born charges with their ground state (8 atoms, 5×5×5 k-mesh, 5×5×5 k-mesh for the density and further k-points of its own for the field's response): 30 s on 16 vCPUs (AMD EPYC).", "pydefect, finite-size charge corrections, 29 runs: 2 to 4 s each on 4 vCPUs (Intel Xeon), summing to 68 s.", "Its runs, timed or not, include those on the perfect crystal, and the semilocal search for the defect's structures."]}}